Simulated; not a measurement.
{"formula": "Sr2Ca3Ga4", "space_group": "P2_1/c", "property": "electric field gradients and quadrupole couplings", "method": {"name": "r²SCAN", "program": "dft", "known_error": "In our tests on 74 crystals, 83 quadrupole couplings of various elements lay typically 10% from the measured ones, and within 25% four times in five, though small ones can be far off."}, "notes": ["The gradients are for atoms at rest. Vzz is the tensor's principal value of largest size. A coupling is the size of eQVzz/h, for the isotope's tabulated quadrupole moment Q (Stone, IAEA, INDC(NDS)-0833, 2021). A site's number counts its element's sites in the structure's order."], "caution": "Some of these results are doubtful; see the notes after them.", "values": {"sites": {"Sr": {"Vzz_1e21_V_per_m2": 5.44, "asymmetry": 0.69, "isotope": "87Sr", "quadrupole_coupling_size_MHz": 40.1, "highest_NQR_line_MHz": 6.43}, "Ca1": {"Vzz_1e21_V_per_m2": -1.0, "asymmetry": 0.44, "isotope": "43Ca", "quadrupole_coupling_size_MHz": 0.988, "highest_NQR_line_MHz": 0.208}, "Ca2": {"Vzz_1e21_V_per_m2": -1.46, "asymmetry": 0.52, "isotope": "43Ca", "quadrupole_coupling_size_MHz": 1.44, "highest_NQR_line_MHz": 0.299}, "Ga1": {"Vzz_1e21_V_per_m2": -8.15, "asymmetry": 0.29, "Vzz_axis": "towards a neighbouring Ga", "isotope": "69Ga", "quadrupole_coupling_size_MHz": 33.7, "highest_NQR_line_MHz": 17.1}, "Ga2": {"Vzz_1e21_V_per_m2": -6.54, "asymmetry": 0.21, "Vzz_axis": "towards a neighbouring Ga", "isotope": "69Ga", "quadrupole_coupling_size_MHz": 27.0, "highest_NQR_line_MHz": 13.6}}}, "structure": {"cell": {"a": 8.238, "b": 8.265, "c": 8.298, "beta": 105.68}, "sites": [["Sr", "4e", 0.2979, 0.178, 0.3979], ["Ca", "2a", 0, 0, 0], ["Ca", "4e", 0.2559, 0.6844, 0.2493], ["Ga", "4e", -0.0004, 0.106, 0.6031], ["Ga", "4e", 0.4137, 0.5261, 0.5993]], "relaxed_in": "r²SCAN", "starting_structure": "a calculated one from the Alexandria database"}, "ground_state": {"method": "r²SCAN", "program": "dft", "energy_above_hull_meV_per_atom": 34, "magnetic_order": "none"}, "notes_on_the_results": {"notes": ["By Löwdin's projections, Ga1's p orbital along the axis of Vzz holds 0.90 electrons, and the two across it 0.83 each on average; Ga2's p orbital along the axis of Vzz holds 0.88 electrons, and the two across it 0.85 each on average. These counts move charge from anions to cations, so they compare only between sites with like neighbours, and to about 0.03 electron. In our tests an imbalance of under 0.2 electron followed the gradient poorly.", "At Sr, Ca1 and Ca2, a coarser mesh of k-points may change the gradient by up to a quarter, or by 0.04 × 10²¹ V/m² where it is small."]}, "run_times": {"this_property": ["r²SCAN single point with electric field gradients, 2 runs (18 atoms): 20 s (150 k-points) and 42 s (352 k-points) on 16 vCPUs (AMD EPYC).", "r²SCAN single point (18 atoms, 150 k-points): 36 s on 16 vCPUs (AMD EPYC).", "Together these used 26 vCPU-minutes."]}}